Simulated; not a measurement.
{"formula": "Be2Sn2As3P", "space_group": "C2", "property": "point defect", "of": {"defect": "C on As's site", "site": ["As", "4c", 0.2499, 0.7439, 0.6952]}, "method": {"name": "HSE06 supercell at one k-point, with the atoms held where r²SCAN left them after a search in PBEsol, and corrected for its size", "program": "VASP 6.6.1, with our DFT code for the band gap and the permittivities, and pydefect 0.10.1 for the correction"}, "notes": ["Charges from +1 to −1 were calculated, in a supercell of 48 atoms whose images lie 10.4 Å apart. There, at one mean-value k-point, away from Γ, VASP relaxed eleven defect structures with PBEsol, and then, with r²SCAN, the best at each charge that the defect held. A relaxation stops, often at its first step in the second functional, once it is predicted to gain under 4 meV more in the first or 8 meV in the second, and that gain is counted. One that runs out of steps may have up to 50 meV left. The size correction (after Kumagai and Oba) uses a static permittivity of 12.8 to 13.1 by axis. Of two sites it is on the one that is lowest at a charge of −1, by 0.15 eV in PBEsol. Its other charges were started only there, and on another site its levels may differ.", "Only the nearest neighbours are listed, so longer bonds may be left out.", "A shallow level's depth isn't the hybrid's own, since the model takes its mass and permittivity from the study in r²SCAN."], "caution": "Some of these results are doubtful; see the notes after them.", "structure": {"cell": {"a": 12.473, "b": 5.562, "c": 5.561, "beta": 116.28}, "sites": [["Be", "4c", 0.1214, 0, 0.3804], ["Sn", "4c", 0.1241, 0.4876, 0.87], ["As", "2a", 0, 0.7955, 0], ["As", "4c", 0.2499, 0.7439, 0.6952], ["P", "2b", 0, 0.1954, 0.5]], "relaxed_in": "r²SCAN", "starting_structure": "a calculated one from the Open Quantum Materials Database"}, "values": {"host_band_gap_eV": 1.36, "stable_charges": [0, -1], "transition_levels": [{"charges": "0/-1", "above_valence_band_eV": 0.03, "below_conduction_band_eV": 1.33, "kind": "shallow acceptor"}]}, "ground_state": {"method": "r²SCAN", "program": "our DFT code", "energy_above_hull_meV_per_atom": 3, "magnetic_order": "none"}, "notes_on_the_results": {"notes": ["VASP then ran HSE06 on two of the defect's structures and on the perfect cell, with the atoms held. Those are the states that were stable in r²SCAN or might become so, and the hybrid hasn't tested any other charge. The valence-band top is the perfect cell's highest level, moved by r²SCAN's step from its k-point to the true top, and the gap of 1.4 eV is HSE06's by our DFT code. These values leave out spin–orbit coupling, which narrows the ground state's gap by 0.09 eV.", "As the Fermi level rises through the gap, the defect's charge goes from 0 to −1. (0/−1) is shallow: no deeper state of its hole was found, and a hydrogen-like model with a calculated band mass of 0.34 free-electron masses binds it by roughly 0.028 eV. No positive state was found to be stable in the gap.", "Counting from the valence-band top, the study from r²SCAN's energies, in the same gap, has (0/−1) shallow, about 0.028 eV from the valence-band top by a hydrogen-like model.", "At a charge of −1, it has 2 Be at 1.83 Å and 2 Sn at 2.20 Å, where As had 2 Be at 2.28 Å and 2 Sn at 2.61 Å.", "In HSE06 some of the charge is in a band at a charge of 0, so that state is left out.", "These further numbers aren't settled. A state at a charge of 0 isn't counted, since some of the charge is in a band. If it is counted, then by HSE06's own states, at 0 and −1, (0/−1) lies 0.02 eV above the valence-band top. The energy of so spread a hole depends on the cell. At its one k-point, the perfect crystal's highest filled level lies 0.36 eV below the valence-band top, and the hole gains up to 0.13 eV by exchange with itself.", "The remaining notes are on the crystal's structure and ground state.", "At its size, the gap in r²SCAN is typically 20 to 40% too narrow, by our tests, and can be under half the real one."], "on_the_method": {"known_error": "Only two deep acceptors' levels were checked, which were 0.06 and 0.13 eV deeper than measured."}}, "run_times": {"this_property": ["Our DFT code, r²SCAN single point (8 atoms, 48 k-points): 5 s on 4 vCPUs (AMD EPYC 9R45).", "Our DFT code, HSE06 single point with band energies (8 atoms, 5×5×5 k-mesh, bands at 3 k-points): 2.9 min on 16 vCPUs (AMD EPYC).", "Our DFT code, r²SCAN single point with band energies (8 atoms, 135 k-points, bands at 4 k-points): 10 s on 4 vCPUs (Intel Xeon 6975P-C).", "Our DFT code, r²SCAN DFPT Γ-point phonons, permittivity and Born charges with their ground state (8 atoms, 128 k-points, 432-point k-mesh for the density and further k-points of its own for the field's response): 55 s on 16 vCPUs (AMD EPYC).", "pydefect, finite-size charge corrections, 11 runs: 2 to 3 s each on 4 vCPUs (AMD EPYC), summing to 25 s.", "Its runs, timed or not, include those on the perfect crystal, and the semilocal search for the defect's structures."]}}